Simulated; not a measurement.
{"formula": "K3IrCl6", "space_group": "P2_1/c", "property": "electric field gradients and quadrupole couplings", "method": {"name": "r²SCAN+rVV10", "program": "dft", "known_error": "These runs use's own PAW data, which differ from the ground state's."}, "notes": ["The gradients are for atoms at rest. Vzz is the tensor's principal value of largest size. A coupling is the size of eQVzz/h, for the isotope's tabulated quadrupole moment Q (Stone, IAEA, INDC(NDS)-0833, 2021). A site's number counts its element's sites in the structure's order.", "Spin–orbit coupling is left out, which can move the gradients at and beside Ir. In our tests it moved some heavy elements' by next to nothing, and Bi's in Bi₂Se₃ by over half.", "The remaining notes are on the crystal's structure and ground state.", "In our tests on compounds of Rh, Ir, Pd, Pt or Au with oxygen or a halogen, the gap in r²SCAN+rVV10 was typically 30 to 50% narrower than HSE06's, which may itself be too wide.", "With spin–orbit coupling a gap in r²SCAN+rVV10 is usually too narrow, so it needn't be nearer the real one than the gap without."], "caution": "Some of these results are doubtful; see the notes after them.", "values": {"sites": {"K1": {"Vzz_1e21_V_per_m2": 0.75, "asymmetry": 0.64, "isotope": "39K", "quadrupole_coupling_size_MHz": 1.1, "highest_NQR_line_MHz": 0.586}, "K2": {"Vzz_1e21_V_per_m2": 1.05, "asymmetry": 0.35, "isotope": "39K", "quadrupole_coupling_size_MHz": 1.53, "highest_NQR_line_MHz": 0.781}, "K3": {"Vzz_1e21_V_per_m2": -0.95, "asymmetry": 0.81, "isotope": "39K", "quadrupole_coupling_size_MHz": 1.39, "highest_NQR_line_MHz": 0.768}, "Ir1": {"Vzz_1e21_V_per_m2": 4.55, "asymmetry": 0.38, "Vzz_axis": "towards a neighbouring Cl", "isotope": "191Ir", "quadrupole_coupling_size_MHz": 89.7, "highest_NQR_line_MHz": 45.9}, "Ir2": {"Vzz_1e21_V_per_m2": -2.43, "asymmetry": 0.31, "Vzz_axis": "towards a neighbouring Cl", "isotope": "191Ir", "quadrupole_coupling_size_MHz": 47.9, "highest_NQR_line_MHz": 24.3}, "Cl1": {"Vzz_1e21_V_per_m2": 18.9, "asymmetry": 0.02, "isotope": "35Cl", "quadrupole_coupling_size_MHz": 37.3, "highest_NQR_line_MHz": 18.7}, "Cl2": {"Vzz_1e21_V_per_m2": 19.6, "asymmetry": 0.06, "isotope": "35Cl", "quadrupole_coupling_size_MHz": 38.7, "highest_NQR_line_MHz": 19.3}, "Cl3": {"Vzz_1e21_V_per_m2": 18.7, "asymmetry": 0.09, "isotope": "35Cl", "quadrupole_coupling_size_MHz": 36.9, "highest_NQR_line_MHz": 18.5}, "Cl4": {"Vzz_1e21_V_per_m2": 18.2, "asymmetry": 0.08, "isotope": "35Cl", "quadrupole_coupling_size_MHz": 36.0, "highest_NQR_line_MHz": 18.0}, "Cl5": {"Vzz_1e21_V_per_m2": 18.4, "asymmetry": 0.07, "isotope": "35Cl", "quadrupole_coupling_size_MHz": 36.3, "highest_NQR_line_MHz": 18.1}, "Cl6": {"Vzz_1e21_V_per_m2": 17.5, "asymmetry": 0.02, "isotope": "35Cl", "quadrupole_coupling_size_MHz": 34.5, "highest_NQR_line_MHz": 17.3}}}, "structure": {"cell": {"a": 12.433, "b": 7.405, "c": 11.755, "beta": 108.13}, "sites": [["K", "4e", 0.098, 0.0454, 0.3581], ["K", "4e", 0.3166, 0.5693, 0.2648], ["K", "4e", 0.3176, 0.0673, 0.1145], ["Ir", "2a", 0, 0, 0], ["Ir", "2d", 0.5, 0, 0.5], ["Cl", "4e", 0.0919, 0.2386, 0.6025], ["Cl", "4e", 0.1191, 0.0028, 0.8784], ["Cl", "4e", 0.124, 0.6893, 0.6419], ["Cl", "4e", 0.3504, 0.6934, 0.0053], ["Cl", "4e", 0.3586, 0.2066, 0.3965], ["Cl", "4e", 0.4999, 0.1315, 0.6827]], "relaxed_in": "r²SCAN+rVV10", "starting_structure": "a calculated one from the Materials Project"}, "ground_state": {"method": "r²SCAN+rVV10", "program": "dft", "energy_above_hull_meV_per_atom": 0, "magnetic_order": "none"}, "notes_on_the_results": {"notes": ["By Löwdin's projections in the DFT code, Ir1's d orbitals hold 7.65 electrons, and dxy + dx²−y² − (dxz + dyz)/2 − dz² is +0.01, with z along the axis of Vzz; Ir2's d orbitals hold 7.65 electrons, and dxy + dx²−y² − (dxz + dyz)/2 − dz² is −0.02, with z along the axis of Vzz. These counts move charge from anions to cations, so they compare only between sites with like neighbours, and to about 0.03 electron. A positive imbalance makes Vzz more positive, but uneven p orbitals, which aren't counted, often outweigh it.", "The gradient at Ir1 and Ir2 is less sure than the known error says.", "Where the asymmetry is near 1, Vzz's sign and axis say little.", "The remaining notes are on the crystal's structure and ground state.", "The ground state's band edges weren't searched for again with spin–orbit coupling, so its gap with that may be too wide."]}, "run_times": {"this_property": ["r²SCAN+rVV10 single point with electric field gradients (40 atoms, 36 k-points): 76 s on 4 vCPUs (Intel Xeon).", "r²SCAN+rVV10 single point (40 atoms, 36 k-points): 41 s on 16 vCPUs (AMD EPYC).", "Together these used 16 vCPU-minutes."]}}